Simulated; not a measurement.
{"formula": "Gd2Si2O7", "space_group": "Pnma", "property": "surface energy and band edges", "of": {"face": "(1 0 0)", "termination": "Si, with 2 O at 0.11 Å beneath it as cut"}, "method": {"name": "r²SCAN on a slab, with HSE06 for the band edges that are marked so", "program": "dft", "known_error": "Magnets with a gap are untested, and on ten faces of other crystals ionisation energies were on average 0.8 eV too low in r²SCAN and 0.4 eV off in HSE06, and up to 1.7 and 1.1 too low."}, "notes": ["The slab was started in the crystal's magnetic order, and no other was tried at the face.", "The moments are sizes, for each element's outermost atoms, however deep those lie. Each is within a sphere whose radius is about 0.4 of its atom's shortest bond, so a change in that bond at the face changes the value by that alone.", "The cut breaks 9.5 Gd–O (2.49 Å) and 4.8 Si–O (1.68 Å) bonds per nm², for the two new faces together.", "The slab's atoms weren't shaken in DFT, so any distortion that orders the orbitals at the face may have been missed. In our tests with a U on six faces whose ions have a choice of orbitals, shaking lowered two surface energies, by 12 and 23%.", "The slab is bare and stoichiometric. A learned potential (PET-OMat, with Tb for Gd) chose its cut and starting positions, from which r²SCAN relaxed it, with its middle held. A reconstruction may have been missed.", "The remaining notes are on the crystal's structure and ground state.", "The gap in r²SCAN is typically 20 to 30% too narrow, by our tests.", "r²SCAN can choose the wrong magnetic order, or give one to a crystal that really has none."], "caution": "The crystal's structure or ground state is in some doubt; see the notes after the results.", "values": {"surface_energy_J_per_m2": 1.16, "ionisation_energy_eV": 6.85, "electron_affinity_eV": 1.89, "ionisation_energy_hse06_eV": 7.64, "electron_affinity_hse06_eV": 0.77, "gap_at_face_eV": 4.96, "tensile_surface_stress_averaged_over_directions_N_per_m": 0.3, "outer_atoms_move_out_from_slab_middle_A": {"Si": -0.41}, "moment_within_spheres_of_topmost_atoms_μB": {"Gd": 6.85}, "their_moment_within_spheres_in_the_crystal_μB": {"Gd": 6.85}}, "structure": {"cell": {"a": 13.864, "b": 8.291, "c": 5.066}, "sites": [["Gd", "8d", 0.1255, 0.0082, 0.1617], ["Si", "4c", 0.18, 0.25, 0.6233], ["Si", "4c", 0.461, 0.25, 0.1236], ["O", "4c", 0.0796, 0.25, 0.442], ["O", "4c", 0.1546, 0.25, 0.9328], ["O", "4c", 0.4011, 0.25, 0.8503], ["O", "8d", 0.0471, 0.584, 0.7891], ["O", "8d", 0.2317, 0.0883, 0.5162]], "relaxed_in": "r²SCAN", "starting_structure": "a measured one from the Crystallography Open Database", "slab": {"atoms": 88, "thickness_A": 27.7, "surface_cell": {"a": 5.07, "b": 8.29, "gamma": 90.0}}}, "ground_state": {"method": "r²SCAN", "program": "dft", "energy_above_hull_meV_per_atom": 0, "magnetic_order": "antiferromagnetic", "kind_of_order_is_decided_in_this_method": false}, "notes_on_the_results": {"notes": ["Another cut of this face gives 1.01 J/m².", "The remaining notes are on the crystal's structure and ground state.", "The crystal's relaxation began in space group Pna2_1 with 44 atoms in the primitive cell, and ended within 0.03 Å of the higher symmetry of space group Pnma.", "The magnetic order is undecided, since the lowest states are too close to rank with confidence."]}, "run_times": {"this_property": ["The learned potential PET-OMat, first guess at the structure, which DFT may not use (44 atoms): 12 s on 4 vCPUs (AMD EPYC).", "The learned potential PET-OMat, screening and relaxations of candidate slabs, 4 runs: from 2.2 min (at most 96 atoms, 1 face) to 17 min (at most 200 atoms, 8 faces) on 16 vCPUs (AMD EPYC), summing to 26 min.", "r²SCAN relaxation in a fixed cell, 8 runs (spin-polarised, cell with vacuum): from 4.1 min (44 atoms, 8 k-points, 5 steps) to 2.3 h (132 atoms, 8 k-points, 7 steps) on 16 vCPUs (AMD EPYC), summing to 5.8 h.", "r²SCAN single point, 15 runs (spin-polarised): from 56 s (44 atoms, 6 k-points, cell with vacuum) to 16 min (132 atoms, 8 k-points, cell with vacuum) on 16 vCPUs (AMD EPYC), summing to 62 min.", "r²SCAN single point with band energies, 5 runs (spin-polarised): from 71 s (44 atoms, 18 k-points, bands at 1 k-point) to 42 min (132 atoms, 8 k-points, bands at 18 k-points, cell with vacuum) on 16 vCPUs (AMD EPYC), summing to 2.0 h.", "HSE06 single point with band energies (44 atoms, 18 k-points, bands at 1 k-point, spin-polarised): 8.3 min on 32 vCPUs (AMD EPYC).", "HSE06 single point, 2 runs (44 atoms, 6 k-points, spin-polarised, cell with vacuum): 28 to 32 min each on 16 vCPUs (AMD EPYC).", "HSE06 single point, 2 runs (88 atoms, 3 k-points, spin-polarised, cell with vacuum): 45 to 69 min each on 32 vCPUs (AMD EPYC).", "Together these used 230 vCPU-hours.", "These runs were for 4 cuts of its faces together."]}}